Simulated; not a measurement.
{"formula": "Co6AlGe", "space_group": "P4/mmm", "property": "electric field gradients and quadrupole couplings", "method": {"name": "r²SCAN", "program": "dft", "known_error": "In our tests on 74 crystals, none a known magnet or with a U, 83 quadrupole couplings lay typically 10% from the measured ones, but small ones can be far off, and in four salts with nearly degenerate d orbitals Fe's Mössbauer splittings were mostly 1.6 to 3 times too large."}, "notes": ["The gradients are for atoms at rest. Vzz is the tensor's principal value of largest size. A coupling is the size of eQVzz/h, for the isotope's tabulated quadrupole moment Q (Stone, IAEA, INDC(NDS)-0833, 2021). A site's number counts its element's sites in the structure's order.", "The gradients are those of the magnetic state, whose order, uneven filling of the orbitals or slight distortion can give a site a gradient or an asymmetry that the structure's symmetry forbids. Where it makes a site's atoms differ, the largest is given. An NQR line leaves out the hyperfine field of that order, which would split it.", "The remaining notes are on the crystal's structure and ground state.", "r²SCAN puts the magnetic metals Cr, Fe and Co too low in energy beside many of their compounds, so one that has been made can seem unstable, most of all where that element is among its competing phases.", "r²SCAN can give a metal moments that are too large, or that the real one lacks, and can choose the wrong order."], "caution": "Some of these results are doubtful; see the notes after them.", "structure": {"cell": {"a": 3.583, "c": 7.208}, "sites": [["Co", "1a", 0, 0, 0], ["Co", "1b", 0, 0, 0.5], ["Co", "4i", 0, 0.5, 0.2513], ["Al", "1c", 0.5, 0.5, 0], ["Ge", "1d", 0.5, 0.5, 0.5]], "relaxed_in": "r²SCAN", "starting_structure": "a guess, made by putting other elements into another crystal's structure, and relaxing or resizing it with learned potentials"}, "values": {"sites": {"Co1": {"Vzz_1e21_V_per_m2": 3.23, "asymmetry": 0.0, "isotope": "59Co", "quadrupole_coupling_size_MHz": 32.8, "highest_NQR_line_MHz": 7.03}, "Co2": {"Vzz_1e21_V_per_m2": 2.13, "asymmetry": 0.0, "isotope": "59Co", "quadrupole_coupling_size_MHz": 21.6, "highest_NQR_line_MHz": 4.63}, "Co3": {"Vzz_1e21_V_per_m2": 2.7, "asymmetry": 0.07, "isotope": "59Co", "quadrupole_coupling_size_MHz": 27.4, "highest_NQR_line_MHz": 5.87}, "Al": {"Vzz_1e21_V_per_m2": -0.01}, "Ge": {"Vzz_1e21_V_per_m2": 0.38, "asymmetry": 0.0, "isotope": "73Ge", "quadrupole_coupling_size_MHz": 1.8, "highest_NQR_line_MHz": 0.3}}}, "ground_state": {"method": "r²SCAN", "program": "dft", "energy_above_hull_meV_per_atom": 111, "magnetic_order": "ferromagnetic"}, "notes_on_the_results": {"notes": ["At Al, a coarser mesh of k-points changes the gradient by 62%.", "By Löwdin's projections, Al's p orbital along the axis of Vzz holds 0.90 electrons, and the two across it 0.90 each on average. These counts move charge from anions to cations, so they compare only between sites with like neighbours, and to about 0.03 electron. In our tests an imbalance of under 0.2 electron followed the gradient poorly.", "At Co1, Co2, Co3 and Ge, a coarser mesh of k-points may change the gradient by up to a quarter, or by 0.04 × 10²¹ V/m² where it is small.", "At Al the asymmetry comes out as 0.00, with Vzz along c, and 27Al's coupling and highest NQR line as 0.045 and 0.014 MHz. Only Vzz is given as a value, and it shows only that the gradient is near zero, since in a metal so small a one may be mostly the k-mesh's noise."]}, "run_times": {"this_property": ["r²SCAN single point with electric field gradients, 2 runs (8 atoms, spin-polarised): 45 s (1,944 k-points) and 81 s (4,096 k-points) on 16 vCPUs (AMD EPYC).", "r²SCAN single point (8 atoms, 968 k-points, spin-polarised): 1.8 min on 4 vCPUs (AMD EPYC).", "Together these used 41 vCPU-minutes."]}}